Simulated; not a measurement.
{"formula": "CeNi2Al3", "space_group": "P6/mmm", "property": "the elastic constants, and the bulk, shear and Young's moduli, in a hybrid", "method": {"name": "small strains in a hybrid, starting from the crystal as relaxed in PBE0", "program": "dft", "run_in": "PBE0", "as_run": ["There are no reliable elastic constants in PBE0. The change in r²SCAN's energies between the two k-meshes doesn't fit a stress that is linear in the strain, so it can't correct for the coarse k-mesh."], "in_general": "The crystal is strained slightly along each independent direction, in the hybrid that relaxed it and its own magnetic order. Each cell's atoms are relaxed on a coarse k-mesh, and r²SCAN's change of stress on a fine one corrects for that, except in a magnetic or correlated insulator, or where a strain nearly closes r²SCAN's gap. The moduli are Hill's means at 0 K. The DFT code relaxes the crystal and each strained cell's atoms, and gives the stresses. Our own scripts combine them and fit the constants."}, "caution": "Some of these results are doubtful; see the notes after them.", "structure": {"cell": {"a": 5.343, "c": 4.01}, "sites": [["Ce", "1a", 0, 0, 0], ["Ni", "2c", "1/3", "2/3", 0], ["Al", "3g", 0.5, 0, 0.5]], "relaxed_in": "PBE0", "starting_structure": "a calculated one from the Materials Project"}, "values": {"bulk_modulus_in_GPa": null, "shear_modulus_in_GPa": null, "Young's_modulus_in_GPa": null}, "notes_on_the_results": {"notes": ["There are no reliable elastic constants in PBE0. The change in r²SCAN's energies between the two k-meshes doesn't fit a stress that is linear in the strain, so it can't correct for the coarse k-mesh.", "A linear fit to the stresses all the same gives, in GPa, C₁₁ = 183, C₁₂ = 68.3, C₁₃ = 67.7, C₃₃ = 196, C₄₄ = 76.6 (atoms relaxed under strains of about 2%, x along a and y in the plane of a and b, averaged over magnetic domains). Hill's mean of those gives a bulk modulus of 108 GPa and a shear modulus of 65.5 GPa. These numbers may be far off, and don't count as results."]}, "run_times": {"this_calculation": ["r²SCAN relaxation in a fixed cell for the elastic constants, 14 runs (6 atoms, 2,873 k-points, spin-polarised): from 78 s to 23 min (both of those: 3 steps) on 16 vCPUs, summing to 97 min.", "r²SCAN relaxation in a fixed cell for the elastic constants, with its SCF unconverged, 2 runs (6 atoms, 2,873 k-points, spin-polarised): 3.3 to 8.3 min each on 16 vCPUs.", "PBE0 relaxation in a fixed cell for the elastic constants, 7 runs (6 atoms, 150 k-points, spin-polarised): from 5.3 min (4 steps) to 67 min (6 steps) on 16 vCPUs, summing to 2.2 h.", "r²SCAN single point for the elastic constants, 26 runs (6 atoms, spin-polarised): from 1.7 min (150 k-points) to 4.6 min (175 k-points) on 4 vCPUs (Intel Xeon), summing to 60 min.", "r²SCAN single point for the elastic constants, 14 runs (6 atoms, 2,873 k-points, spin-polarised): 85 s to 12 min each on 16 vCPUs, summing to 46 min.", "PBE0 single point for the elastic constants, 6 runs (6 atoms, 175 k-points, spin-polarised): 4.8 to 19 min each on 16 vCPUs, summing to 63 min.", "Together these used 97 vCPU-hours."]}}